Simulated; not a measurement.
{"formula": "LaMn2Si2B", "space_group": "P4/mmm", "property": "plasma frequency and Fermi velocity", "method": {"name": "r²SCAN", "program": "The DFT code and BoltzTraP2 26.3.1", "known_error": "In our tests on 28 metals, its plasma frequencies missed the measured ones by 13% in the median and were mostly too high, most of all in the magnets Fe and FeSn, at 1.7 and 2.6 times the measured."}, "notes": ["BoltzTraP2 interpolated the bands from 205 irreducible k-points. The sums over the Fermi surface are at 300 K, without spin–orbit coupling. The plasma frequency is Drude's, unscreened. All electrons are taken to have one mean free path λ, which isn't calculated. Correlations that make electrons heavier are left out.", "These are the figures of the magnetic order that is given, and can change much with that order.", "The remaining notes are on the crystal's structure and ground state.", "r²SCAN can give a metal moments that are too large, or that the real one lacks, and can choose the wrong order."], "caution": "The crystal's structure or ground state is in some doubt; see the notes after the results.", "values": {"plasma_frequency_eV": 3.69, "rms_fermi_velocity_1e5_m_per_s": 5.27, "resistivity_times_mean_free_path_1e-16_ohm_m2": 19.8, "lowest_plasma_frequency_eV": 3.52, "highest_plasma_frequency_eV": 4.0, "resistivity_times_mean_free_path_along_best_axis_1e-16_ohm_m2": 15.2, "resistivity_times_mean_free_path_along_worst_axis_1e-16_ohm_m2": 23.3, "spin_polarisation_of_current_percent": 16}, "structure": {"cell": {"a": 4.126, "c": 5.529}, "sites": [["La", "1a", 0, 0, 0], ["Mn", "2e", 0, 0.5, 0.5], ["Si", "2h", 0.5, 0.5, 0.2282], ["B", "1b", 0, 0, 0.5]], "relaxed_in": "r²SCAN", "starting_structure": "a calculated one, made by putting other elements into a structure from the Materials Project or the Crystallography Open Database and relaxing it with the learned potential PET-OMat"}, "ground_state": {"method": "r²SCAN", "program": "dft", "energy_above_hull_meV_per_atom": 111, "magnetic_order": "ferromagnetic", "kind_of_order_is_decided_in_this_method": false}, "notes_on_the_results": {"notes": ["The plasma frequency is 3.52 eV in the ab plane and 4.00 along c, with a root mean square of 3.69.", "The resistivity times λ is 23.3 × 10⁻¹⁶ Ω m² in the ab plane and 15.2 along c, with a harmonic mean of 19.8.", "The mean plasma frequency is 2.81 eV for the majority spin and 2.39 eV for the minority spin, which add in squares. In these sums the two spins have 0.14 and 0.15 states per eV and atom, with root-mean-square velocities of 5.79 and 4.74 × 10⁵ m/s. With one relaxation time, the current's spin polarisation is 16%, in favour of the majority spin.", "The remaining notes are on the crystal's structure and ground state.", "The magnetic order is undecided, since the lowest states are too close to rank with confidence."]}, "run_times": {"this_property": ["r²SCAN single point with band energies (6 atoms, 864 k-points, bands at 90 k-points, spin-polarised): 26 s on 4 vCPUs (AMD EPYC).", "r²SCAN single point with band energies, 2 runs (6 atoms, 864 k-points, spin-polarised): 7 s (bands at 205 k-points) and 10 s (bands at 320 k-points) on 16 vCPUs (AMD EPYC).", "BoltzTraP2, band interpolation and Boltzmann transport, 2 runs (6 atoms, 7 bands): 7 s (90 irreducible k-points) and 8 s (205 irreducible k-points) on 4 vCPUs (AMD EPYC).", "Together these used 7.3 vCPU-minutes."]}}